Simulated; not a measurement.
{"formula": "K3Y2NpS6", "space_group": "C2/m", "property": "relaxed structure and formation energy", "method": {"name": "r²SCAN+rVV10", "program": "dft", "known_error": "On compounds of Pa to Cm in our tests, with or without rVV10, it missed over 50 measured formation enthalpies by 0.07 to 0.08 eV per atom and 147 volumes by 2.2% on average."}, "notes": ["A learned potential took the relaxation's first steps, and DFT finished it. No distortion of lower symmetry was looked for, except any that an order of spins or orbitals brings, so the crystal may be unstable against one.", "The values with spin–orbit coupling rest on a further run, with no atom moved and the spins started along c. All the others leave it out. With Pa to Cm we haven't tested the coupling's effect on the formation energy against measurement, and it can differ much between functionals and between programs.", "The hull is built from a list of measured and predicted phases of these elements, in the same method. Most of those were relaxed by a learned potential and then loosely by DFT, which in a few left the potential's cell as it was.", "In our tests the cohesive energies of 22 transition metals missed by 0.4 eV per atom on average, and a compound carries its elements' errors in proportion.", "In our tests the cohesive energies of Th to Cm missed by up to 1 eV per atom.", "A label such as K1 counts that element's sites, in the structure's order.", "The formation energy is relative to bcc K, hcp Y (ferromagnetic in r²SCAN+rVV10, unlike the real metal; the moments lower that metal by about 40 meV per Y atom), α-Np and orthorhombic S₈.", "Our list of phases has no other structure of this formula, so none was compared.", "A partly filled 5f shell has several states in r²SCAN, and a calculation can end in one that is up to 0.1 eV per atom above the lowest, with another gap and another ranking of the magnetic orders.", "The moments on neptunium are the spins alone, without the orbital moment, which opposes the spin and is usually as large or larger. The real moments on neptunium, and their order, may be quite different, or they may vanish.", "Neptunium has no stable isotope, so this crystal is radioactive.", "r²SCAN+rVV10 can choose the wrong magnetic order, or give one to a crystal that really has none."], "structure": {"cell": {"a": 7.049, "b": 12.194, "c": 7.639, "beta": 107.84}, "sites": [["K", "2a", 0, 0, 0], ["K", "4g", 0, 0.3338, 0], ["Y", "4h", 0, 0.1662, 0.5], ["Np", "2d", 0, 0.5, 0.5], ["S", "4i", 0.2289, 0, 0.7059], ["S", "8j", 0.2389, 0.3304, 0.7058]], "relaxed_in": "r²SCAN+rVV10", "before_relaxation": {"source": "a calculated one from the Alexandria database", "space_group": "C2/m", "cell": {"a": 7.071, "b": 12.235, "c": 7.737, "beta": 107.68}, "sites": [["K", "2a", 0, 0, 0], ["K", "4g", 0, 0.3326, 0], ["Y", "4h", 0, 0.1659, 0.5], ["Np", "2d", 0, 0.5, 0.5], ["S", "4i", 0.2319, 0, 0.7031], ["S", "8j", 0.2355, 0.3322, 0.7022]]}}, "values": {"formation_energy_eV_per_atom": -2.115, "energy_above_hull_meV_per_atom": 2, "cohesive_energy_eV_per_atom": 5.02, "band_gap_eV": 1.05, "gap_is_direct": false, "least_direct_gap_eV": 1.09, "density_g_per_cm3": 3.85, "volume_Å3_per_atom": 26.04, "magnetic_order": "antiferromagnetic", "kind_of_order_is_decided_in_this_method": true, "net_moment_μB_per_formula_unit": 0.0, "formation_energy_with_spin_orbit_eV_per_atom": -2.1, "band_gap_with_spin_orbit_eV": 0.96, "dimensions_of_bonding": 3, "is_polar": false, "nearest_neighbours_Å": {"Y–S": 2.76, "Np–S": 2.82, "K–S": 3.14}, "neighbours": {"K1": "6 S (2 at 3.14 and 4 at 3.19 Å) [KS₆ octahedron, angles 79 to 101°]", "K2": "6 S (2 at 3.15 and 4 at 3.19 Å) [KS₆ octahedron, angles 79 to 101°]", "Y": "6 S (4 at 2.76 and 2 at 2.77 Å) [YS₆ octahedron, angles 85 to 94°]", "Np": "6 S at 2.82 Å [NpS₆ octahedron, angles 85 to 95°]", "S1": "2 Y at 2.76 Å, 1 Np at 2.82 Å and 3 K (1 at 3.14 and 2 at 3.19 Å)", "S2": "2 Y at 2.76 and 2.77 Å, 1 Np at 2.82 Å and 3 K (1 at 3.15 and 2 at 3.19 Å)"}, "lowest_mixture_of_other_formulas": [{"formula": "KYS2", "space_group": "R-3m", "share_of_atoms": 0.667, "formation_energy_eV_per_atom": -2.206, "structure_is_from": "the Materials Project"}, {"formula": "KNpS2", "space_group": "R-3m", "share_of_atoms": 0.333, "formation_energy_eV_per_atom": -1.941, "structure_is_from": "Alexandria"}], "energy_above_that_mixture_meV_per_atom": 2}, "notes_on_the_results": {"notes": ["Through its 6 S, Y shares edges with 3 Y and 3 Np. Through its 6 S, Np shares edges with 6 Y. That count leaves out K.", "Its gap is called direct or indirect in the zone of the magnetic cell, which is twice as large as the crystal's primitive cell and folds its bands. r²SCAN puts the filled 5f levels of neptunium too high and the empty ones too low, so the real gap may be much wider than r²SCAN's."]}, "run_times": {"relaxation_and_ground_state": ["The learned potential PET-OMat, first guess at the structure, which DFT may not use (12 atoms): 14 s on 4 vCPUs (Intel Xeon).", "r²SCAN+rVV10 single point (12 atoms, 32 k-points, spin-polarised): 2.4 min on 4 vCPUs (Intel Xeon).", "r²SCAN+rVV10 single point, 11 runs (spin-polarised): from 14 s (12 atoms, 4×4×4 k-mesh, light settings) to 13 min (24 atoms, 90 k-points) on 16 vCPUs, summing to 19 min.", "r²SCAN+rVV10 relaxation (12 atoms, 63 k-points, spin-polarised, 6 steps): 1.7 min on 16 vCPUs (AMD EPYC).", "r²SCAN+rVV10 single point with band energies, 3 runs (24 atoms, spin-polarised): from 2.2 min (12 k-points, bands at 11 k-points) to 6.6 min (90 k-points, bands at 94 k-points) on 16 vCPUs (AMD EPYC), summing to 15 min.", "r²SCAN+rVV10+SOC single point with band energies (24 atoms, 12 k-points, bands at 11 k-points): 19 min on 16 vCPUs (Intel Xeon).", "Together these used 15 vCPU-hours."]}}